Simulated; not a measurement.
{"film": "NiSi2", "face": "NiSi₂(111)", "precursor": "Ni(CH2CHCH2)Cp", "co_reactants": ["SiH4", "H2"], "abbreviations": {"CpH": "cyclopentadiene, C5H6", "Cp": "cyclopentadienyl, C5H5"}, "about": "A calculated cycle of thermal atomic layer deposition (ALD), in growth on one face of the film itself, so it says nothing of nucleation on another material. Its values are calculated, and use a measurement only where they say so. The precursor and the process may never have been tried, and volatility wasn't calculated. * marks an adsorbed species, (g) a gas and (s) a solid. Formulas show which atoms are joined, and no multiple bonds.", "caveat": "In rev-vdW-DF2's tests of this slab with Cl, CO and an adatom, a finer k-mesh than the energies' moved an energy of adsorption by up to 0.02 eV (2.5%), a wider cell (where the site was the same) by 0.009 eV (1.1%), and more held layers by 0.01 eV (1.2%), where the percentages are of those energies' mean size.", "series": ["Thermal ALD on NiSi₂(111) with SiH4 and then H2, in which the metal's precursor changes", "Thermal ALD on NiSi₂(111) from Ni(CH2CHCH2)Cp, in which the co-reactant changes", "Thermal ALD from Ni(CH2CHCH2)Cp and SiH4 and then H2, in which the film or its face changes"], "conditions": "Ni(CH2CHCH2)Cp at 10 Pa for 2 s, then SiH4 at 100 Pa for 10 s, then H2 at 100 Pa for 10 s, each followed by 5 s in vacuum.", "method": {"slab": "The slab was cut from the crystal at rev-vdW-DF2's lattice (a = 5.437 Å), and is 10.9 Å thick, with its lowest 50% of atoms held and Si outermost. In rev-vdW-DF2 it had the lowest surface energy of 18 endings of 9 low-index faces that aren't polar, each in its smallest cell, at chemical potentials midway between those of the film's equilibria with its two neighbouring solids.", "dft": "Plane-wave PAW DFT in our DFT code. Each adsorbed fragment and each step was calculated alone on a slab about 11 to 14 Å wide. Learned potentials proposed poses and paths, and rev-vdW-DF2 gave the structures and the adsorbates' harmonic vibrations. r²SCAN+rVV10, optB88-vdW and RPBE are single points on those. optB88-vdW is close kin to rev-vdW-DF2, so their agreement shows little. RPBE has no dispersion, and can leave a molecule unbound on those structures, which acts as a false barrier to its landing, so its kinetics means little for bulky precursors.", "network": "The steps were listed by rule: the loss of each ligand, the scissions of small fragments, chosen transfers of H and of ligands, and the ways to volatile products. A step outside that list may be faster. A metal complex or silane that any of our cycles doses is taken only in the pose in which it lands, even where a step makes it on the face. Some have a form that is lower by 0.2 to about 2 eV, so such a step can be far too slow. A larger ligand breaks down only by the one or two routes that a rough search with the learned potential PET-MAD found easiest, and takes H in one order. That choice matters: for one Ru precursor, adding other cycles' carbon fragments cut the growth 7 to 600 times, and the precursor's own deposition thousands of times.", "rates": "Harmonic transition-state theory, on the adsorbates' own modes less a saddle's lowest, with those under 50 cm⁻¹ raised to that, and ideal gases with their full entropy. There's no tunnelling, and equivalent paths count once. Diffusion and a molecule's landing in its adsorbed state are assumed to have no barrier. An atom joins or leaves a solid, with no barrier, as a bare adatom. On a flat face a lone one usually lies well above the solid, so the last ligand may leave more easily at a real step or island. A metal atom can also do so with one of the face's O, as at a kink, and in a further run with one halogen. Either can give etching, which may or may not be real. Where DFT's layers of a compound film's own elements, or of Al or Zn, gather into islands, atoms also pass straight between those and the solids, which can speed etching as well as growth, though a step's values are a lone adatom's. Other atoms first have to leave theirs.", "simulation": "Our own mean-field rate equations, with 15 sites a nm² and nothing fitted to measurements, ran from the clean face for up to 100 cycles. Residues can go on building up for thousands, so even a growth that isn't marked as still changing may later fall, or stop. By-products never return, one with a metal, Si or B but no C or H leaves no faster than its vapour pressure in that functional allows (where it isn't also a reactant, and the calculated solids and 100 Pa of O2 can make it up; RPBE's is often many powers of ten above the others', and can give false etching), and the face keeps its structure. In a cycle, residues stay on top and block the face, and a solid that their chemical potentials favour is only noted. The precursor was also run by itself, on the steps that all its cycles on this face share, and once more with its metal's carbides, nitrides, oxides and phosphides free to grow and one atomic layer of the film within reach. Any carbon of its own can also become graphite, with no barrier, in a third such run, and in no other. In those three its own O, and its N except on a nitride, are crowded as its other fragments are. No other solid has a surface of its own, so the model can miss the growth of an oxide that ends a real window. The cycles ended sooner only where they repeated exactly, or were very slow to integrate. Any others are marked as still changing if their deposit varied by over 5% plus 0.005 atoms a nm² in the last 30, unless they swing. A swing's mean can depend on the time steps. The metal and each calculated compound of the film's two elements can grow, with no barrier to nucleation or to mixing, though a bare metal atom reaches a compound only through its pure solid, and one atomic layer of the earlier film can react in each cycle, or in the whole of a reactant's run by itself. Many windows rest on that depth. Si or B that nothing takes up stays adsorbed, so its dose limits itself by assumption. Bare foreign adatoms that are under 1e-20 a site name no solid, unless the face also holds islands of them, or bare carbon chains.", "crowding": "A fragment's binding weakens as in DFT's layers of it, or of one with the same two or more atoms other than H, and steeply beyond the densest, which a small cell can make too sharp for a large ligand. Any other, and NH3, is raised by the layer's spreading pressure times its van der Waals footprint, and if it's volatile by at most its binding. Any attraction in DFT's layers is left out, unless single atoms gather into islands. A gas with a calculated vapour pressure counts as volatile above 1e-4 Pa, a sharp switch that can itself start or stop the growth. Only this cycle's own layers lend their curves, so another cycle on this face may crowd the same fragment differently. A molecule that may lie on top of the layer takes almost no room, so one that evaporates slowly can pile up past a layer. A metal complex's saddle is raised as its reactants are, and any other by the mean of its two sides. There are no hydrogen bonds between unlike species, so NH3 and H2O are hindered too much. In 5678 of our rev-vdW-DF2 calculations of a fragment or a saddle in a layer of another, made after this rule was chosen, the mean rise was 0.52 eV, and 0.80 eV by this rule, whose mean error was 0.50 eV (77% of the rises' mean size). 40% of those layers were of O, CO, Cl or F, and 75% on pure metals. A full layer can jam, since a step's products need their whole size in it, which can give a false lack of growth. Growth can be very sensitive to those sizes: making one residue 7% smaller cut one cycle's a hundredfold, and giving fragments that differ only in H their own sizes, in place of one, moved some onsets by over 200 K, in several functionals alike. The model also assumes that H crowds only H, that bare metal atoms crowd only each other, that a co-reactant's own O, N, halogen, Si, B, Al or Zn species crowd only each other (but for O beside a halide or oxide precursor), and that all the rest crowd each other. In DFT's layers those groups do crowd each other. The assumption stands in for a real layer's defects and for reactions on top of it, so the groups' amounts can add up to more than a real face holds. One further run has a single group. Where a layer was calculated in two cells, and its lone fragment binds more strongly in the wider one than in the narrower, that gain is left out, as is any smaller repulsion."}, "checks_against_measurements": ["This model missed our pass mark against published processes (70% of each outcome right, and temperatures within 50 K, better than guessing their median and 75% in order). So did an earlier version, whose cases guided its changes. It ran at its own doses, on flat faces, and is fitted to no case, but wasn't built blind to any. Growth counted, self-limited or not, at any temperature that the paper tried, unless one foreign solid stayed favoured. The figures are rev-vdW-DF2's. Its new cases are too few for a pass. Of 6 processes that grew the metal, it grew it in 3, but all of those are just old cases with one more dose. In 6 that grew an oxide or a nitride, it grew no metal, but nothing else either. For 7 precursors, its temperatures of decomposition were a mean 219 K from the published ones (42% of the absolute temperature; +162 K with its sign), or 120 K (23%; +40 K) if their carbon can become graphite, against 85 K for guessing their median. Many of the published ones are only upper bounds, and one is disputed. On the old cases, which are no test of the changes, it grew the metal in 19 of the 24 that did (RPBE in 4, and rev-vdW-DF2 in 2 if every adsorbate crowds every other), and wrongly in 3 of the 11 that didn't. It was off by 78 K (16%; +58 K) in 18 lowest reported temperatures of growth, against 47 K for guessing, and by 267 K (50%; +255 K) in 8 of decomposition, or 126 K (24%; +37 K) with graphite, against 86 K. Temperatures outside 50 to 650 °C count as those ends, and without graphite 9 of the 15 precursors didn't decompose below 650 °C. Most of the processes that grew the metal burn the ligands of Ru, Rh or Ir, and none confirms the model's growth from a chloride, or of a silicide or an aluminide.", "Against the tabulated enthalpies of 26 whole reactions of 12 precursors (halides, carbonyls and RuO₄), for each molecule of precursor, the mean absolute error was 1.57 eV (47% of the mean size) in rev-vdW-DF2, 1.59 (47%) in r²SCAN+rVV10, 1.94 (57%) in optB88-vdW and 1.76 (52%) in RPBE. Every one was too far uphill in every method, so the methods' spread doesn't show this error. VASP repeated three of them in all but RPBE, and was a further 0.05 to 0.36 eV uphill (2% to 13% of the error). In rev-vdW-DF2, 93 differences between them of over 0.3 eV (5.1 on average) were 15% off, and 95% had the right sign. So rev-vdW-DF2 missed our pass mark (0.5 eV and 15%). For 3 that burn two precursors' ligands, the mean absolute error was 5.53 eV (8.9% of the mean size) in rev-vdW-DF2, 4.46 (7.1%) in r²SCAN+rVV10, 5.67 (9.1%) in optB88-vdW and 4.88 (7.8%) in RPBE. So rev-vdW-DF2 missed our pass mark (the same).", "Against 15 barriers of small molecules on Ru, Rh, Ir and NiAl, derived from measurements (three are those of functionals that match molecular beams, one of them RPBE), the mean absolute error was 0.41 eV (46% of the mean size) in rev-vdW-DF2, 0.50 (55%) in r²SCAN+rVV10, 0.35 (39%) in optB88-vdW and 0.16 (18%) in RPBE. On average rev-vdW-DF2 put the 7 from the gas 0.56 eV (77%) too low, the 5 splittings on the surface 0.29 eV (31%) too low and the 3 recombinations 0.28 eV (22%) too high. In rev-vdW-DF2, 29 differences between them of over 0.2 eV (0.87 on average) were 58% off, and 86% had the right sign. So rev-vdW-DF2 missed our pass mark (0.2 eV and 25%, with differences under 50% off and 85% right in sign). RPBE met it. Trends between faces are barely tested. No measured case had a halogen, a precursor or a large ligand, or was on Mo or a silicide.", "Against 9 binding energies of H, O and small molecules on Ru, Rh and Ir, derived from measurements, the mean absolute error was 0.33 eV (29% of the mean size) in rev-vdW-DF2, 0.49 (43%) in r²SCAN+rVV10, 0.33 (29%) in optB88-vdW and 0.29 (25%) in RPBE. In rev-vdW-DF2, all of them were too strong. RPBE's error is mostly that of NH₃ and two alkanes, which it binds too weakly or not at all. In rev-vdW-DF2, 7 differences between them of over 0.2 eV (0.61 on average) were 25% off, and 100% had the right sign. So rev-vdW-DF2 missed our pass mark (0.2 eV and 25%, with differences under 50% off and 85% right in sign). Trends between faces are barely tested. No measured case had a halogen, a precursor or a large ligand, or was on Mo or a compound."], "this_network": {"fragments": 64, "steps": {"with a saddle": 88, "with no saddle on their lowest proposed path": 4, "with an estimated top": 3}, "layers": 13}, "how_steps_are_given": "Each functional's list is the reaction energy and the barrier (electronic, in eV), and log10 of the rate constant per second at 200, 300 and 400 °C. All are for the bare face, and count from reactants that lie apart, so crowding changes them. A rate is the constant times each reactant's coverage, and a landing's is for one site at its dose's pressure. The bonds and the prefactor are rev-vdW-DF2's, and the prefactor goes with the electronic barrier at 300 °C. The lists of fastest steps rank only scissions, chosen transfers and desorption, and not additions or most other reverse steps, which may be faster.", "cycle": {"simulation": "rev-vdW-DF2's at 325 °C", "outcome": "self-limited growth, off the film's composition", "its last cycle's balance for each Ni atom, to two figures, without traces but with side reactions, which an endless supply of gas can make huge": "Ni(CH2CHCH2)Cp(g) + 0.61 SiH4(g) → 0.046 Ni3Si2(s) + 0.34 Ni2Si(s) + 0.17 NiSi(s) + CpH(g) + 0.72 CH3CHCH2(g) + 0.28 CH2CCH2(g) + 0.5 H2(g)", "route": "One closed route along that cycle's net flows, for one unit of Ni2Si. Others run beside it, so its net reaction needn't be the balance. On balance this route takes up no H2.", "net": {"reaction": "2 Ni(CH2CHCH2)Cp(g) + SiH4(g) → Ni2Si(s) + 2 CpH(g) + 2 CH3CHCH2(g)", "electronic energy, and free energy at 200, 300 and 400 °C with each gas at 1 bar, in eV": {"rev-vdW-DF2": [-3.78, -4.39, -4.57, -4.74], "r²SCAN+rVV10": [-3.74, -4.35, -4.54, -4.71], "optB88-vdW": [-3.64, -4.25, -4.43, -4.6], "RPBE": [-3.74, -4.35, -4.53, -4.71]}, "agreement": "The functionals agree on the sign at 300 °C, where they differ by up to 0.14 eV, or 3% of its mean size.", "by_other_methods": {"about": "Enthalpy at 298 K, partly from measurement. The gases and the solid's free atoms are in each method, in Gaussians, with rev-vdW-DF2's vibrations. The atoms condense by their elements' measured enthalpies of sublimation (CRC Handbook, 2000), and a compound forms from its elements in rev-vdW-DF2. It has no spin–orbit coupling, whose lowering of a heavy atom would put deposition further downhill. No rate or simulation uses it. Against the tabulated enthalpies of 12 reductions of gaseous halides and oxides by H₂, the mean absolute error was 0.46 eV (20% of the mean size) in ωB97M-V, 0.55 (23%) in ωB97M(2) and 0.35 (15%) in CCSD(T). So ωB97M-V missed our pass mark (0.5 eV and 15%). On the 26 reactions by which the slabs' methods were checked, the mean absolute error was 0.72 eV (21% of the mean size) in ωB97M-V, 0.85 (25%) in ωB97M(2) and 0.32 (9.4%) in CCSD(T). On the 3 that burn ligands, the mean absolute error was 1.68 eV (2.7% of the mean size) in ωB97M-V, 1.68 (2.7%) in ωB97M(2) and 0.32 (2.1%) in CCSD(T) (on the 1 that gave a value). No scored case had Rh or Ir. The double hybrid ωB97M(2) can break down on Ni and Co complexes: it gives 4.0 eV for Ni(CO)4 → Ni + 4 CO, over twice CCSD(T)'s 1.9. No scored case had Co.", "enthalpy_at_25_°C_eV": {"CCSD(T)": -2.89, "ωB97M-V": -4.94, "ωB97M(2)": -0.95}}}, "doses": [{"dose": "Ni(CH2CHCH2)Cp", "sum": "1/2 Ni3Si2(s) + 2 Ni(CH2CHCH2)Cp(g) → Ni2Si(s) + 3/2 Ni(cyclo[CCHCHCHCH])* + 1/2 cyclo[CCHCHCHCH]* + 2 CH3CHCH2(g)", "steps": [{"step": "Ni(CH2CHCH2)Cp(g) → Ni(CH2CHCH2)(Cp)*", "times": "2", "rev-vdW-DF2": [-1.72, 0.0, 3.8, 3.8, 3.7], "r²SCAN+rVV10": [-1.94, 0.0, 3.8, 3.8, 3.7], "optB88-vdW": [-1.84, 0.0, 3.8, 3.8, 3.7], "RPBE": [-0.45, 0.0, 2.7, 2.0, 1.6]}, {"step": "Ni(CH2CHCH2)(Cp)* → Ni(Cp)* + CH2CHCH2*", "times": "2", "note": "Its top is the highest of several saddles.", "rev-vdW-DF2": [-1.27, 0.31, 10.8, 11.3, 11.7], "r²SCAN+rVV10": [-1.28, 0.43, 9.5, 10.3, 10.8], "optB88-vdW": [-1.19, 0.25, 11.4, 11.8, 12.2], "RPBE": [-1.08, 0.27, 11.2, 11.7, 12.1], "bonds_at_the_saddle": "Ni–C 2.82 Å", "log10_prefactor": 14.0}, {"step": "Ni(Cp)* → Ni* + (Cp)*", "times": "2", "rev-vdW-DF2": [0.28, 0.51, 7.8, 8.8, 9.4], "r²SCAN+rVV10": [0.31, 0.62, 6.7, 7.8, 8.6], "optB88-vdW": [0.23, 0.49, 8.0, 8.9, 9.5], "RPBE": [0.17, 0.51, 7.9, 8.8, 9.4], "bonds_at_the_saddle": "Ni–C 2.39 Å", "log10_prefactor": 13.2}, {"step": "(Cp)* → cyclo[CCHCHCHCH]* + H*", "times": "2", "rev-vdW-DF2": [0.08, 1.33, -0.6, 1.6, 3.2], "r²SCAN+rVV10": [-0.07, 1.25, 0.2, 2.3, 3.7], "optB88-vdW": [0.13, 1.44, -1.8, 0.6, 2.3], "RPBE": [0.25, 1.5, -2.4, 0.1, 1.9], "bonds_at_the_saddle": "C–H 1.75 Å", "log10_prefactor": 13.3}, {"step": "Ni* + cyclo[CCHCHCHCH]* → Ni(cyclo[CCHCHCHCH])*", "times": "3/2", "note": "Its lowest proposed path had no saddle. Any further barrier is the height of a pose on that path over the lowest one.", "rev-vdW-DF2": [-0.24, 0.4, 9.3, 10.2, 10.8], "r²SCAN+rVV10": [-0.27, 0.51, 8.2, 9.2, 10.0], "optB88-vdW": [-0.29, 0.37, 9.7, 10.4, 11.0], "RPBE": [-0.32, 0.44, 8.9, 9.9, 10.5], "log10_prefactor": 13.7}, {"step": "CH2CHCH2* + H* → CH3CHCH2*", "times": "2", "rev-vdW-DF2": [-0.15, 0.72, 6.9, 8.2, 9.1], "r²SCAN+rVV10": [-0.06, 0.79, 6.1, 7.6, 8.6], "optB88-vdW": [-0.13, 0.76, 6.4, 7.8, 8.8], "RPBE": [-0.24, 0.59, 8.2, 9.3, 10.0], "bonds_at_the_saddle": "C–H 1.38 Å", "log10_prefactor": 14.5}, {"step": "CH3CHCH2* → CH3CHCH2(g)", "times": "2", "rev-vdW-DF2": [1.07, 1.07, 7.2, 9.0, 10.3], "r²SCAN+rVV10": [1.23, 1.23, 5.4, 7.6, 9.1], "optB88-vdW": [1.1, 1.1, 6.8, 8.7, 10.1], "RPBE": [0.33, 0.33, 13.0, 13.1, 13.1], "log10_prefactor": 18.4}, {"step": "2 Ni3Si2(s) → 3 Ni2Si(s) + Si*", "times": "1/4", "reaction_energy_eV": {"rev-vdW-DF2": 0.36, "r²SCAN+rVV10": 0.49, "optB88-vdW": 0.22, "RPBE": 0.26}}, {"step": "Ni* → Ni(s)", "times": "1/2", "reaction_energy_eV": {"rev-vdW-DF2": 0.28, "r²SCAN+rVV10": 0.28, "optB88-vdW": 0.23, "RPBE": 0.4}}, {"step": "1/2 Ni(s) + Si* → 1/2 NiSi2(s)", "reaction_energy_eV": {"rev-vdW-DF2": -0.59, "r²SCAN+rVV10": -0.73, "optB88-vdW": -0.47, "RPBE": -0.49}}, {"step": "2/3 NiSi2(s) → 1/3 Ni2Si(s) + Si*", "times": "3/4", "reaction_energy_eV": {"rev-vdW-DF2": 0.22, "r²SCAN+rVV10": 0.38, "optB88-vdW": 0.13, "RPBE": 0.14}}]}, {"dose": "SiH4", "sum": "3/2 Ni(cyclo[CCHCHCHCH])* + 1/2 cyclo[CCHCHCHCH]* + SiH4(g) → 1/2 Ni3Si2(s) + 2 CpH(g)", "steps": [{"step": "Ni(cyclo[CCHCHCHCH])* → Ni* + cyclo[CCHCHCHCH]*", "times": "3/2", "note": "Its lowest proposed path had no saddle. Any further barrier is the height of a pose on that path over the lowest one.", "rev-vdW-DF2": [0.24, 0.64, 6.8, 8.0, 8.9], "r²SCAN+rVV10": [0.27, 0.77, 5.4, 6.9, 7.9], "optB88-vdW": [0.29, 0.66, 6.6, 7.9, 8.8], "RPBE": [0.32, 0.76, 5.5, 7.0, 8.0], "log10_prefactor": 13.6}, {"step": "SiH4(g) → SiH4*", "rev-vdW-DF2": [-0.21, 0.0, 5.2, 5.1, 5.1], "r²SCAN+rVV10": [-0.2, 0.0, 5.2, 5.1, 5.1], "optB88-vdW": [-0.26, 0.0, 5.2, 5.1, 5.1], "RPBE": [0.09, 0.09, 3.0, 3.4, 3.7]}, {"step": "SiH4* → SiH3* + H*", "rev-vdW-DF2": [-0.73, 0.81, 3.7, 5.1, 6.1], "r²SCAN+rVV10": [-0.96, 0.76, 4.3, 5.5, 6.5], "optB88-vdW": [-0.71, 0.89, 2.9, 4.5, 5.5], "RPBE": [-0.6, 0.96, 2.2, 3.8, 5.0], "bonds_at_the_saddle": "Si–H 1.74 Å", "log10_prefactor": 12.3}, {"step": "SiH3* → SiH2* + H*", "rev-vdW-DF2": [0.04, 0.74, 4.7, 6.0, 6.9], "r²SCAN+rVV10": [-0.04, 0.82, 3.8, 5.2, 6.3], "optB88-vdW": [0.12, 0.84, 3.6, 5.1, 6.1], "RPBE": [0.11, 0.83, 3.7, 5.1, 6.2], "bonds_at_the_saddle": "Si–H 1.59 Å", "log10_prefactor": 12.5}, {"step": "SiH2* → SiH* + H*", "rev-vdW-DF2": [-0.1, 0.39, 9.5, 10.1, 10.5], "r²SCAN+rVV10": [-0.14, 0.42, 9.1, 9.8, 10.3], "optB88-vdW": [-0.12, 0.42, 9.2, 9.9, 10.3], "RPBE": [-0.13, 0.37, 9.7, 10.3, 10.7], "bonds_at_the_saddle": "Si–H 1.98 Å", "log10_prefactor": 13.5}, {"step": "SiH* → Si* + H*", "note": "Its lowest proposed path only rose, with no saddle, so the barrier is a lower bound for that path.", "rev-vdW-DF2": [-0.28, 0.14, 11.8, 12.0, 12.2], "r²SCAN+rVV10": [-0.3, 0.19, 11.3, 11.6, 11.8], "optB88-vdW": [-0.32, 0.14, 11.8, 12.0, 12.2], "RPBE": [-0.33, 0.14, 11.8, 12.0, 12.1], "log10_prefactor": 13.2}, {"step": "cyclo[CCHCHCHCH]* + H* → (Cp)*", "times": "2", "rev-vdW-DF2": [-0.08, 1.25, 0.3, 2.6, 4.2], "r²SCAN+rVV10": [0.07, 1.33, -0.5, 1.9, 3.6], "optB88-vdW": [-0.13, 1.31, -0.4, 2.0, 3.7], "RPBE": [-0.25, 1.25, 0.3, 2.5, 4.2], "bonds_at_the_saddle": "C–H 1.75 Å", "log10_prefactor": 13.6}, {"step": "(Cp)* + H* → CpH*", "times": "2", "rev-vdW-DF2": [-0.36, 0.89, 3.7, 5.2, 6.3], "r²SCAN+rVV10": [-0.34, 0.99, 2.6, 4.3, 5.6], "optB88-vdW": [-0.31, 0.96, 2.9, 4.6, 5.8], "RPBE": [-0.25, 0.92, 3.3, 4.9, 6.1], "bonds_at_the_saddle": "C–H 1.33 Å", "log10_prefactor": 13.0}, {"step": "CpH* → CpH(g)", "times": "2", "rev-vdW-DF2": [1.46, 1.46, 3.5, 6.1, 7.8], "r²SCAN+rVV10": [1.65, 1.65, 1.5, 4.4, 6.4], "optB88-vdW": [1.48, 1.48, 3.3, 5.9, 7.7], "RPBE": [0.45, 0.45, 13.0, 13.1, 13.1], "log10_prefactor": 18.9}, {"step": "Ni* → Ni(s)", "times": "3/2", "values": "as above"}, {"step": "1/2 Ni(s) + Si* → 1/2 NiSi2(s)", "times": "3", "values": "as above"}, {"step": "3/4 NiSi2(s) → 1/4 Ni3Si2(s) + Si*", "times": "2", "reaction_energy_eV": {"rev-vdW-DF2": 0.2, "r²SCAN+rVV10": 0.36, "optB88-vdW": 0.12, "RPBE": 0.12}}]}]}, "competing_reactions": {"fastest_steps_of_each_reactant_and_ligand": {"Ni(CH2CHCH2)(Cp)*": [{"step": "Ni(CH2CHCH2)(Cp)* → Ni(Cp)* + CH2CHCH2*", "values": "as above"}, {"step": "Ni(CH2CHCH2)(Cp)* → Ni(CH2CHCH2)* + (Cp)*", "note": "Its top is the highest of several saddles.", "rev-vdW-DF2": [-1.26, 0.43, 8.6, 9.4, 10.0], "r²SCAN+rVV10": [-1.28, 0.59, 7.0, 8.1, 8.8], "optB88-vdW": [-1.2, 0.4, 9.0, 9.7, 10.2], "RPBE": [-1.2, 0.46, 8.3, 9.2, 9.8], "bonds_at_the_saddle": "Ni–C 2.10 Å", "log10_prefactor": 13.2}, {"step": "Ni(CH2CHCH2)(Cp)* → Ni(cyclo[CCHCHCHCH])(CH2CHCH2)* + H*", "note": "Its top is the highest of several saddles.", "rev-vdW-DF2": [-0.63, 0.99, 5.2, 6.7, 7.8], "r²SCAN+rVV10": [-0.89, 1.1, 3.9, 5.7, 6.9], "optB88-vdW": [-0.61, 1.02, 4.8, 6.4, 7.5], "RPBE": [-0.27, 1.18, 3.1, 5.0, 6.3], "bonds_at_the_saddle": "C–H 1.65 Å", "log10_prefactor": 15.4}, {"step": "Ni(CH2CHCH2)(Cp)* → Ni(CH2CHCH2)Cp(g)", "rev-vdW-DF2": [1.72, 1.72, 0.6, 3.6, 5.7], "r²SCAN+rVV10": [1.94, 1.94, -1.7, 1.7, 4.1], "optB88-vdW": [1.84, 1.84, -0.7, 2.6, 4.8], "RPBE": [0.45, 0.45, 13.0, 13.1, 13.1], "log10_prefactor": 18.7}], "SiH4*": [{"step": "SiH4* → SiH4(g)", "rev-vdW-DF2": [0.21, 0.21, 12.0, 12.1, 12.2], "r²SCAN+rVV10": [0.2, 0.2, 12.0, 12.2, 12.3], "optB88-vdW": [0.26, 0.26, 11.4, 11.7, 11.9], "RPBE": [-0.09, 0.0, 13.0, 13.1, 13.1], "log10_prefactor": 14.0}, {"step": "SiH4* → SiH3* + H*", "values": "as above"}], "H2*": [{"step": "H2* → H2(g)", "rev-vdW-DF2": [0.05, 0.05, 11.3, 11.2, 11.1], "r²SCAN+rVV10": [0.04, 0.04, 11.4, 11.3, 11.2], "optB88-vdW": [0.06, 0.06, 11.1, 11.1, 11.0], "RPBE": [-0.02, 0.0, 12.0, 11.8, 11.6], "log10_prefactor": 11.6}, {"step": "H2* → 2 H*", "rev-vdW-DF2": [-0.52, 0.8, 1.8, 3.0, 3.9], "r²SCAN+rVV10": [-0.79, 0.79, 1.9, 3.2, 4.0], "optB88-vdW": [-0.54, 0.83, 1.5, 2.8, 3.7], "RPBE": [-0.45, 0.91, 0.6, 2.1, 3.1], "bonds_at_the_saddle": "H–H 1.08 Å", "log10_prefactor": 10.1}], "CH2CHCH2*": [{"step": "CH2CHCH2* → CH2CCH2* + H*", "rev-vdW-DF2": [0.18, 1.29, 1.3, 3.5, 5.0], "r²SCAN+rVV10": [0.05, 1.21, 2.2, 4.2, 5.6], "optB88-vdW": [0.23, 1.4, 0.1, 2.5, 4.2], "RPBE": [0.29, 1.42, 0.0, 2.4, 4.1], "bonds_at_the_saddle": "C–H 1.73 Å", "log10_prefactor": 14.8}, {"step": "CH2CHCH2* → CH2CHCH* + H*", "rev-vdW-DF2": [0.25, 1.54, -0.6, 2.0, 3.8], "r²SCAN+rVV10": [0.1, 1.57, -0.9, 1.8, 3.6], "optB88-vdW": [0.21, 1.61, -1.3, 1.4, 3.4], "RPBE": [0.17, 1.52, -0.4, 2.2, 4.0], "bonds_at_the_saddle": "C–H 1.41 Å", "log10_prefactor": 15.5}, {"step": "CH2CHCH2* → CH2CH* + CH2*", "rev-vdW-DF2": [0.81, 1.84, -5.0, -1.7, 0.7], "r²SCAN+rVV10": [0.8, 1.83, -4.9, -1.6, 0.8], "optB88-vdW": [0.77, 1.86, -5.1, -1.8, 0.6], "RPBE": [0.71, 1.95, -6.0, -2.5, 0.0], "bonds_at_the_saddle": "C–C 2.54 Å", "log10_prefactor": 14.6}], "(Cp)*": [{"step": "(Cp)* → cyclo[CCHCHCHCH]* + H*", "values": "as above"}, {"step": "(Cp)* → CHCHCHCHCH*", "rev-vdW-DF2": [0.44, 1.66, -4.8, -1.9, 0.2], "r²SCAN+rVV10": [0.29, 1.63, -4.4, -1.5, 0.5], "optB88-vdW": [0.39, 1.69, -5.1, -2.1, 0.0], "RPBE": [0.52, 1.88, -7.1, -3.8, -1.4], "bonds_at_the_saddle": "C–C 2.45 Å", "log10_prefactor": 12.8}]}, "the_precursor_alone": {"about": "One dose and purge of the precursor on the clean face at 400 °C, in rev-vdW-DF2's simulation.", "gases_given_off_less_taken_up_per_nm2": {"Ni(CH2CHCH2)Cp(g)": -6.8, "CH3CHCH2(g)": 4.4, "CH2CCH2(g)": 2.3, "CpH(g)": 2.1}, "left_on_each_nm2": {"cyclo[CCHCHCHCH]*": 3.8, "cyclo[CH(Si)CHCHCHCH]*": 0.92, "CHCHCH*": 0.14}, "one_of_its_routes": "1/3 NiSi2(s) + Ni(CH2CHCH2)Cp(g) → 2/3 Ni2Si(s) + cyclo[CCHCHCHCH]* + CH3CHCH2(g)", "steps": [{"step": "Ni(CH2CHCH2)Cp(g) → Ni(CH2CHCH2)(Cp)*", "values": "as above"}, {"step": "Ni(CH2CHCH2)(Cp)* → Ni(Cp)* + CH2CHCH2*", "values": "as above"}, {"step": "Ni(Cp)* → Ni* + (Cp)*", "values": "as above"}, {"step": "(Cp)* → cyclo[CCHCHCHCH]* + H*", "values": "as above"}, {"step": "CH2CHCH2* + H* → CH3CHCH2*", "values": "as above"}, {"step": "CH3CHCH2* → CH3CHCH2(g)", "values": "as above"}, {"step": "Ni* → Ni(s)", "values": "as above"}, {"step": "2/3 NiSi2(s) → 1/3 Ni2Si(s) + Si*", "times": "2", "values": "as above"}, {"step": "1/2 Ni(s) + Si* → 1/2 NiSi2(s)", "times": "2", "values": "as above"}]}, "by_thermodynamics": {"about": "Each reactant's most favourable overall reaction by itself or with the film, whatever its rate, among the calculated solids and this network's gases, by rev-vdW-DF2's free energy at 300 °C.", "Ni(CH2CHCH2)Cp": {"reaction": "9 NiSi2(s) + Ni(CH2CHCH2)Cp(g) → 10 NiSi(s) + 8 SiC(s) + 5 H2(g)", "electronic energy, and free energy at 200, 300 and 400 °C with each gas at 1 bar, in eV": {"rev-vdW-DF2": [-7.08, -9.55, -9.84, -10.15], "r²SCAN+rVV10": [-6.74, -9.21, -9.51, -9.82], "optB88-vdW": [-7.92, -10.39, -10.69, -10.99], "RPBE": [-3.96, -6.43, -6.72, -7.03]}, "agreement": "The functionals agree on the sign at 300 °C, where they differ by up to 3.97 eV, or 43% of its mean size."}, "SiH4": {"reaction": "SiH4(g) → Si(s) + 2 H2(g)", "electronic energy, and free energy at 200, 300 and 400 °C with each gas at 1 bar, in eV": {"rev-vdW-DF2": [-0.24, -0.74, -0.84, -0.94], "r²SCAN+rVV10": [-0.18, -0.69, -0.78, -0.88], "optB88-vdW": [-0.2, -0.7, -0.8, -0.9], "RPBE": [0.0, -0.51, -0.6, -0.7]}, "agreement": "The functionals agree on the sign at 300 °C, where they differ by up to 0.24 eV, or 32% of its mean size."}, "H2": "none"}, "decomposition_in_the_gas": {"method": "Single points in Gaussian bases in our DFT code, on PBE0-D3(BJ) structures, for the single steps that a search with the learned potential OrbMol-v2 found likeliest. Saddles have transition-state theory's rates, and bonds that break without one a ceiling, from rejoining at every collision. The rates are for 10 Pa of the vapour in 100 Pa of N2, and are forward ones alone, so less is lost where the products rejoin. Surfaces, chains and routes of several steps aren't counted, and can be far faster. Against 5 measured rates of silanes' and aluminium alkyls' eliminations at high pressure, the rates were off by a mean factor of 18.1 in ωB97M-V, 19.8 in PBE0-D3(BJ) and 86.0 in r²SCAN-D4. As free-energy barriers, in ωB97M-V, 8 differences between them of over 0.2 eV (0.68 on average) were 29% off, and 100% had the right sign. So ωB97M-V missed our pass mark (tenfold, with differences under 50% off and 85% right in sign). No transition metal's rate was checked, nor the slowing at low pressure. These rates aren't in the simulation.", "Ni(CH2CHCH2)Cp": {"fastest_at_400_°C": "Ni(CH2CHCH2)Cp → NiHCp + CH2CCH2", "doubts": ["Some of these results are doubtful; see the notes after them."], "log10 of a ceiling on the calculated channels' forward rate per second at 200, 300 and 400 °C": {"ωB97M-V": [-7.3, -2.6, 0.7], "PBE0-D3(BJ)": [-8.6, -3.6, -0.2], "r²SCAN-D4": [-12.4, -6.8, -2.9], "ωB97M(2)": [-23.1, -15.6, -10.4], "CCSD(T)": [-15.0, -8.9, -4.7]}, "notes_on_the_results": {"doubts": ["The fastest channel, Ni(CH2CHCH2)Cp → NiHCp + CH2CCH2, needs a change of spin, so its real rate may be lower by many powers of ten.", "ωB97M-V's energy of Ni(CH2CHCH2)Cp → NiHCp + CH2CCH2 is 70 kJ/mol below CCSD(T)'s 337 (both electronic), so the main value is unsure.", "The energy of Ni(CH2CHCH2)Cp → NiHCp + CH2CCH2 by ωB97M(2) lies 97 kJ/mol outside the other functionals' 267 to 313 (all electronic). Either side may be wrong."]}}, "SiH4": {"fastest_at_400_°C": "SiH4 → SiH2 + H2", "doubts": ["This molecule is one of the check's. At 837 °C and high pressure, ωB97M-V's rate for single molecules is 7.4 times too slow."], "log10 of the calculated channels' forward rate per second at 200, 300 and 400 °C": {"ωB97M-V": [-13.9, -9.4, -6.3], "PBE0-D3(BJ)": [-14.8, -10.2, -6.9], "r²SCAN-D4": [-15.2, -10.5, -7.2], "ωB97M(2)": [-14.9, -10.2, -7.0], "CCSD(T)": [-14.4, -9.8, -6.7]}}, "H2": {"fastest_at_400_°C": "H2 → 2 H", "log10 of a ceiling on the calculated channels' forward rate per second at 200, 300 and 400 °C": {"ωB97M-V": [-39.8, -31.6, -25.8], "PBE0-D3(BJ)": [-38.0, -30.1, -24.5], "r²SCAN-D4": [-39.4, -31.3, -25.6], "ωB97M(2)": [-39.8, -31.6, -25.8], "CCSD(T)": [-40.2, -31.9, -26.1]}}}}, "simulated_growth": {"about": "Simulated every 25 °C. Growth is the metal's atoms a nm² in the last cycle, and counts from 0.15. It's unlimited, as in chemical vapour deposition, if it's over 30 or if a dose of the precursor by itself still deposits over a quarter as much after 200 to 1,900 s of it, on the shared steps, which lack any traps or routes that this cycle's add. That deposit may then still be changing, by tenfold or more. What one reactant deposits otherwise is named at about that share, and etching is a net loss of the metal. Such rates assume an endless supply of gas. Self-limited growth needn't be saturated, since the cycle may clear the residues that stop a reactant by itself. A window is where growth is self-limited, the metal's share of the deposit is within 9 at.% of the film's, the precursor doesn't go on depositing with its residues, and no foreign solid is named. One is named only if it's favoured at the end of every dose (in unlimited growth, of the precursor's), among the elements and the incomplete set of compounds, nearly all binary, that were calculated. The face also has to hold over one atom a nm² of each of its foreign elements, even if only in whole ligands, so a solid may be favoured within a window too. Of several, the one that gains most for each of its atoms is named, though another may be more stable. All four functionals put every checked deposition from a halide, a carbonyl or RuO4 too far uphill, by about half of its enthalpy's mean size, so a lack of growth, or etching, may be false even where they agree.", "doubt": "Any metal from the precursor by itself grows at this compound face's rates, though it would soon cover the face, so such growth may be false. The precursor's carbon has no sink in the model's main runs, so any that stays shuts the face, and limits the growth by assumption. A lack of deposition by the precursor alone, or a window's upper end, is therefore no sign that it's stable. In the other limit, if its carbon can also become graphite with no barrier, which may be too easy, the precursor alone first goes on depositing at 550 °C in rev-vdW-DF2. Only bare C atoms and chains become graphite, so any other fragments can jam the face, and delay that by over 100 K. At 200 °C in rev-vdW-DF2; 200 °C in r²SCAN+rVV10, where no growth is given, Ni starts to deposit within 200 more cycles, though perhaps not as the pure film. A functional was run so long at one temperature at most, so growth may start late at others too. In rev-vdW-DF2 at 350 °C a dose converts or removes nearly all of the main solid in the one layer within reach, so with a deeper reach it might go on.", "rev-vdW-DF2": {"outcomes": {"50 to 150 °C": "no growth of NiSi2", "175 to 200 °C": "no growth of NiSi2, with solid C favoured", "225 to 300 °C": "self-limited growth, off the film's composition, with solid C favoured", "325 °C": "self-limited growth, off the film's composition", "350 °C": "self-limited growth, off the film's composition; a dose converts or removes nearly all of the main solid within reach, so the amounts may depend on that assumed depth", "375 to 400 °C": "self-limited growth, off the film's composition", "425 °C": "self-limited growth, with solid SiC favoured; a dose converts or removes nearly all of the main solid within reach, so the amounts may depend on that assumed depth", "450 °C": "self-limited growth, with solid C favoured; a dose converts or removes nearly all of the main solid within reach, so the amounts may depend on that assumed depth", "475 °C": "self-limited growth, with solid SiC favoured", "500 to 525 °C": "self-limited growth, with solid C favoured", "550 to 600 °C": "self-limited growth, with solid SiC favoured", "625 to 650 °C": "self-limited growth; a dose converts or removes nearly all of the main solid within reach, so the amounts may depend on that assumed depth"}, "°C": [100, 150, 200, 250, 300, 350, 400], "Ni in a cycle": [0.012, 0.0053, 0.11, 1.1, 3.6, 5.8, 6.5], "Si in a cycle": [0, 0, 0.067, 0.53, 1.8, 5.0, 7.8], "Ni from the precursor alone, with no sink for its carbon": [0, 0.019, 0, 0, 0, 0, 0], "Ni from the precursor alone, if its residues can form solids, and its carbon graphite, with no barrier": [0, 0.019, 0, 0, 0, 0, 0], "still_changing_in_the_last_cycle": "200 to 225 and 475 °C", "C left in broken ligands by its first dose": [9.6, 5.9, 20, 34, 30, 26, 24], "at_200_°C_where_the_cycles_give_no_growth": {"left_on_each_nm2": {"cyclo[CCHCHCHCH]*": 3.9, "cyclo[CH(Si)CHCHCHCH]*": 0.87}, "Ni in a cycle, as the mean of the last 20 of 200 more": 0.24, "most_limiting_step": "SiH4* → SiH3* + H*, in the dose and purge of SiH4. Its barrier on the bare face is 0.81 eV. Made ten times faster both ways, it raises the growth a few cycles later from 0.14 to 2, the most of 9 tried that pile up no residue. Over the last 20 of 200 more cycles the mean growth is 2.2 with that haste, and 0.24 without."}}, "r²SCAN+rVV10": {"outcomes": {"50 to 200 °C": "no growth of NiSi2", "225 °C": "self-limited growth, off the film's composition", "250 °C": "self-limited growth, off the film's composition, with solid C favoured", "275 °C": "self-limited growth, off the film's composition", "300 to 325 °C": "self-limited growth, off the film's composition; a dose converts or removes nearly all of the main solid within reach, so the amounts may depend on that assumed depth", "350 to 375 °C": "self-limited growth; a dose converts or removes nearly all of the main solid within reach, so the amounts may depend on that assumed depth", "400 to 475 °C": "self-limited growth", "500 to 650 °C": "self-limited growth, with solid SiC favoured"}, "°C": [100, 150, 200, 250, 300, 350, 400], "Ni in a cycle": [0, 0.009, 0.11, 2.6, 5.4, 6.7, 7.8], "Si in a cycle": [0, 0, 0.063, 1.3, 4.0, 10, 16], "Ni from the precursor alone, with no sink for its carbon": [0.013, 0, 0, 0, 0, 0, 0], "Ni from the precursor alone, if its residues can form solids, and its carbon graphite, with no barrier": [0.013, 0, 0, 0, 0, 0, 0], "still_changing_in_the_last_cycle": "200 and 500 to 525 °C", "C left in broken ligands by its first dose": [9.7, 14, 30, 32, 30, 28, 26], "at_200_°C_where_the_cycles_give_no_growth": {"left_on_each_nm2": {"cyclo[CCHCHCHCH]*": 3.9, "cyclo[CH(Si)CHCHCHCH]*": 1.7}, "Ni in a cycle, as the mean of the last 20 of 200 more": 0.75, "most_limiting_step": "SiH4* → SiH3* + H*, in the dose and purge of SiH4. Its barrier on the bare face is 0.76 eV. Made ten times faster both ways, it raises the growth a few cycles later from 0.12 to 3.7, the most of 11 tried that pile up no residue. Over the last 20 of 200 more cycles the mean growth is 3.7 with that haste, and 0.75 without."}}, "optB88-vdW": {"outcomes": {"50 to 125 °C": "no growth of NiSi2", "150 to 200 °C": "no growth of NiSi2, with solid C favoured", "225 to 325 °C": "self-limited growth, off the film's composition, with solid C favoured", "350 °C": "self-limited growth, off the film's composition", "375 °C": "self-limited growth, off the film's composition, with solid C favoured; a dose converts or removes nearly all of the main solid within reach, so the amounts may depend on that assumed depth", "400 to 450 °C": "self-limited growth, off the film's composition, with solid C favoured", "475 to 550 °C": "self-limited growth, with solid C favoured; a dose converts or removes nearly all of the main solid within reach, so the amounts may depend on that assumed depth", "575 °C": "self-limited growth, with solid C favoured", "600 °C": "self-limited growth, with solid SiC favoured", "625 to 650 °C": "self-limited growth; a dose converts or removes nearly all of the main solid within reach, so the amounts may depend on that assumed depth"}, "°C": [100, 150, 200, 250, 300, 350, 400], "Ni in a cycle": [0, 0.011, 0.045, 0.63, 2.2, 5.2, 6.0], "Si in a cycle": [0, 0, 0.024, 0.31, 1.1, 3.2, 6.1], "Ni from the precursor alone, with no sink for its carbon": [0.006, 0.017, 0.0057, 0, 0, 0.0055, 0.0097], "Ni from the precursor alone, if its residues can form solids, and its carbon graphite, with no barrier": [0.006, 0.017, 0.0057, 0, 0, 0.0055, 0.0097], "still_changing_in_the_last_cycle": "150, 200 and 425 to 450 °C", "C left in broken ligands by its first dose": [9.7, 8.8, 4.6, 24, 34, 31, 28], "at_200_°C_where_the_cycles_give_no_growth": {"left_on_each_nm2": {"cyclo[CCHCHCHCH]*": 3.8, "cyclo[CH(Si)CHCHCHCH]*": 1.4, "CHCHCH*": 0.076}, "most_limiting_step": "SiH4* → SiH3* + H*, in the dose and purge of SiH4. Its barrier on the bare face is 0.89 eV. Made ten times faster both ways, it raises the growth a few cycles later from 0.047 to 1.1, the most of 10 tried that pile up no residue. Over the last 20 of 200 more cycles the mean growth is 1.4 with that haste, and 0.14 without."}}, "RPBE": {"outcomes": {"50 to 125 °C": "no growth of NiSi2", "150 to 475 °C": "no growth of NiSi2, with solid C favoured", "500 to 625 °C": "self-limited growth, off the film's composition, with solid C favoured", "650 °C": "self-limited growth, off the film's composition"}, "°C": [100, 150, 200, 250, 300, 350, 400], "Ni in a cycle": [0, 0, 0.0062, 0.0066, 0.013, 0.075, 0.02], "Si in a cycle": [0, 0, 0, 0, 0, 0, 0.0058], "Ni from the precursor alone, with no sink for its carbon": [-0.012, -0.014, -0.011, 0.0073, 0, 0, 0], "Ni from the precursor alone, if its residues can form solids, and its carbon graphite, with no barrier": [-0.012, -0.014, -0.011, 0.0073, 0, 0, 0], "still_changing_in_the_last_cycle": "325 to 375 and 425 °C", "earlier_cycles_that_did_grow_where_the_last_doesn't,_if_ten_or_more": {"400 °C": 43}, "C left in broken ligands by its first dose": [2.8, 2.3, 0.52, 2.4, 5.5, 7.0, 7.5], "at_400_°C_where_the_cycles_give_no_growth": {"left_on_each_nm2": {"Ni*": 12, "Ni(cyclo[CCHCHCHCH])*": 2.5}, "most_limiting_step": "SiH4* → SiH3* + H*, in the dose and purge of SiH4. Its barrier on the bare face is 0.96 eV. Made ten times faster both ways, it raises the growth a few cycles later from 0.02 to 0.13, the most of 15 tried that pile up no residue. Over the last 20 of 200 more cycles the mean growth is 0.13 with that haste, and 0.016 without."}}, "rev-vdW-DF2, if every adsorbate crowds every other": {"50 to 150 °C": "no growth of NiSi2", "175 to 525 °C": "no growth of NiSi2, with solid C favoured", "550 °C": "unlimited growth, off the film's composition, with solid C favoured; the precursor by itself deposits more if its residues can form Ni3C (which is unstable to its elements at 300 °C, and so stands for an impure film)", "575 °C": "unlimited growth, off the film's composition, with solid C favoured", "600 °C": "self-limited growth, off the film's composition, with solid C favoured", "625 to 650 °C": "self-limited growth"}}, "one_simulated_cycle": {"about": "Cycle 100 of rev-vdW-DF2's simulation at 325 °C, on each nm². Only the largest amounts are given.", "doses": [{"dose": "Ni(CH2CHCH2)Cp", "gases_given_off_less_taken_up": {"Ni(CH2CHCH2)Cp(g)": -5.2, "CH3CHCH2(g)": 3.7, "CpH(g)": 1.5, "CH2CCH2(g)": 1.4}, "left_after_its_purge": {"cyclo[CCHCHCHCH]*": 2.5, "Ni*": 1.9, "Ni(cyclo[CCHCHCHCH])*": 1.1, "CHCHCH*": 0.051}, "change_in_solids": {"Ni2Si(s)": 2.2, "NiSi(s)": -1.6, "Ni3Si2(s)": -0.41, "Ni31Si12(s)": 0.023}}, {"dose": "SiH4", "gases_given_off_less_taken_up": {"CpH(g)": 3.6, "SiH4(g)": -3.1, "H2(g)": 2.6, "CH3CHCH2(g)": 0.051}, "left_after_its_purge": {}, "change_in_solids": {"NiSi(s)": 2.5, "Ni3Si2(s)": 0.65, "Ni2Si(s)": -0.41, "Ni31Si12(s)": -0.023}}, {"dose": "H2", "gases_given_off_less_taken_up": {}, "left_after_its_purge": {}, "change_in_solids": {}}]}, "simulated_window_up_to_400_°C": {"rev-vdW-DF2": "none", "r²SCAN+rVV10": "350 to 400 °C", "optB88-vdW": "none", "RPBE": "none", "agreement": "The functionals disagree on whether there is one.", "rev-vdW-DF2, if every adsorbate crowds every other": "none", "what the precursor's own deposition leaves of each window if its carbon can also become graphite with no barrier": {"r²SCAN+rVV10": "350 to 400 °C"}, "self-limited growth, without the window's other conditions": {"rev-vdW-DF2": "225 to 400 °C", "r²SCAN+rVV10": "225 to 400 °C", "optB88-vdW": "225 to 400 °C", "RPBE": "none"}}}